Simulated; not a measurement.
{"subject": "Diffusion of one Ag adatom on bare β-Si₃N₄(0001)", "series": ["Adatoms on bare β-Si₃N₄(0001), in which the adatom changes", "Ag adatoms on bare faces of compounds and semiconductors, in which the substrate changes"], "substrate": "The cell has H₁₈N₆₀Si₄₅ and one adatom, in 13.16 × 13.16 Å at 120°, and is 22.8 Å high. The slab was cut from the bulk crystal, with five atomic planes. Its lowest layers are held at the bulk's places, and their cut bonds are capped with H. Its top was annealed with the learned potential PET-MAD-S 1.6, and r²SCAN+rVV10 then chose among several forms. Its lattice constants are r²SCAN+rVV10's. This is the cleaved face, whose threefold Si and twofold N atoms have states in the gap. The crystal's own narrow channels run straight through the slab, to its held back. So a structure in which the slab's atoms have moved far can count some of that gain as binding. The clean slab was relaxed in each semilocal method, also from one random shake, which found nothing lower by over 0.02 eV.", "method": {"r²SCAN+rVV10": "Plane-wave PAW in the DFT code, with a cutoff of 510 eV (the middle of a smooth one), 2 × 2 k-points centred on Γ, Gaussian smearing of 0.01 eV extrapolated to zero, and a dipole correction. Spin is collinear, with a free moment. Each site and saddle is converged to 0.03 eV/Å on DFT's own forces, and each saddle's DFT curvature along its path is negative or nearly zero, unless a doubt says otherwise. Forces had an SCF tolerance of 1e-6 eV an atom, which is looser than the default. Each energy had the default, and the program's search for lower electronic states.", "rev-vdW-DF2": "Converged in the same way in the same cell, with a cutoff of 510 eV. r²SCAN+rVV10's points didn't give its barriers, so it had a search of its own, from those paths.", "PBEsol": "Converged in the same way in the same cell, with a cutoff of 510 eV. r²SCAN+rVV10's points didn't give its barriers, so it had a search of its own, from those paths.", "HSE06+D3(BJ)": "Single points on r²SCAN+rVV10's structures, at 510 eV, with the search for lower electronic states. D3 has its published weights, under which its coefficients can jump along a path, so the barriers are HSE06's without it. Only each route's highest saddle was repeated.", "search": "The learned potential PET-MAD-S v1.6.0 and then PET-OMat-S v1.0.0, corrected to this case's 72 r²SCAN+rVV10 points, proposed the structures. From 17 unlike places it found 2 sites and traced 3 paths between sites. Exchange with the surface's atoms isn't covered. Every energy here is DFT's, but which sites a saddle joins, and the stability of each point in other directions, rest on that corrected potential. One more round let routes stop at minima beneath the surface that lie above the lowest site, and gave no clearly lower route on the corrected potential.", "left_out": "The energies have no zero-point or thermal part, and no spin–orbit coupling. The cell is neutral, and the surface has no defects but those named."}, "known_errors": ["Against 87 measured barriers on flat faces, mostly of metals, r²SCAN+rVV10's median error is 26% (0.08 eV), more often too high than too low, which misses our mark of 20%. Between cases that share an adatom or a substrate and differ by over 0.1 eV, it has the right order in 169 of 186 pairs, with a mean error of 47% of the mean difference. The measurements have errors too, and those of different laboratories sometimes differ severalfold. Only 9 of them aren't on metals (Ge(001), Si(001), TiO2(110), graphene), and there the median error is 31% (0.09 eV), or 26% in PBEsol.", "Against 26 measured adsorption energies of metal atoms, nearly all on metals, r²SCAN+rVV10's median error is 26% (0.53 eV; always guessing the measured median gives 15%), and it binds too strongly in 21. That misses our mark of 10%.", "A harder search from other starts, begun on another potential, was made for 19 random cases of this sort (4 slower ones, on the less symmetric faces above all, had not ended, and may do worse). It changed 1 of 18 barriers by over 0.03 eV (+0.12 eV), and 3 more had a value in only one of the searches. Rearranged structures are only met by chance, and it met one over 0.1 eV below the usual search's lowest in 4 of those cases. In one its lowest site was 0.1 eV (3%) lower.", "Thicker or wider slabs of this sort weren't tried with an adatom."], "meanings": "An adsorption energy is from the clean slab and the free atom, and is negative where the atom binds. A barrier for hopping is the highest saddle on the lowest route that was found from the adatom's lowest site to a copy of it, less that site's energy. A structure counts as rearranged, and not as a site, if an atom of the slab has left its place, or if the adatom lies over 2 Å below where it would touch the slab from above (by covalent radii).", "energies_eV": {"barrier for hopping, in the easiest direction": {"PBEsol": 0.873}, "adsorption energy": {"r²SCAN+rVV10": -2.507, "rev-vdW-DF2": -2.062, "PBEsol": -2.422, "HSE06+D3(BJ)": -2.288}}, "not_found": ["r²SCAN+rVV10 has no barrier for hopping in the easiest direction, as it didn't converge on a saddle at the top of the path.", "rev-vdW-DF2 has no barrier for hopping in the easiest direction, as it didn't converge on a saddle at the top of the path."], "agreement_between_methods": ["The adsorption energy spans 0.445 eV among these 4 methods, or 19% of their mean size.", "They agree on the sign of each energy that more than one of them gives."], "rates_per_second": {"about": "At 25, 100, 250 and 400 °C, for crossing one copy of that saddle from the site that its barrier counts from, by transition-state theory with no tunnelling or recrossing. The prefactors haven't been checked against measurements, and an error of 0.1 eV in a barrier changes a rate 49-fold at 25 °C and 5.6-fold at 400 °C.", "hopping, in the easiest direction": {"prefactor": "6.2e12, 7.8e12, 1.1e13, 1.4e13 (assumed to be kT/h, so these rates may be tenfold off or more)", "PBEsol": "1.1e-2, 1.3e1, 4.2e4, 4.1e6"}}, "sites_and_saddles_in_r²SCAN+rVV10": {"lowest site": {"nearest_neighbours_A": "1 N at 2.30, 1 N at 2.34, 1 N at 2.40, 1 Si at 2.68, 1 Si at 2.77, 1 Si at 2.82", "height_over_the_clean_slab's_outermost_atom_A": 0.25, "most_displaced_atom_of_the_slab": "Si, by 0.37 Å", "adatom's_Bader_charge_e": 0.48, "adatom's_Hirshfeld_moment_muB": 0.06, "cell's_moment_muB": 1.0, "highest_filled_and_lowest_empty_level_at_the_sampled_k_points_from_the_vacuum_eV": {"r²SCAN+rVV10": [-4.96, -3.76], "HSE06+D3(BJ)": [-5.26, -3.4]}, "atoms_around_the_adatom_A": "Ag 0.00 0.00 0.00; N -0.22 2.24 -0.48; N 2.07 -0.97 -0.49; N -1.89 -1.39 -0.49; Si 1.16 -2.38 -0.43; Si 1.39 2.29 -0.71; Si -2.73 -0.03 -0.72; N -2.27 1.00 -1.98; N 2.07 1.40 -1.99; N 0.25 -2.53 -1.95; Si -1.18 2.37 -1.90; Si 2.68 -0.26 -1.88; Si -1.46 -2.28 -1.89; N -0.21 2.31 -3.39; N -1.92 -1.43 -3.40; N 2.17 -1.03 -3.40"}, "other site 1": {"energy_over_the_lowest_site_eV": 0.149, "nearest_neighbours_A": "1 N at 2.38, 1 N at 2.40, 1 Si at 2.51, 1 Si at 2.88", "height_over_the_clean_slab's_outermost_atom_A": 0.97, "most_displaced_atom_of_the_slab": "Si, by 0.32 Å", "adatom's_Bader_charge_e": 0.37, "adatom's_Hirshfeld_moment_muB": 0.32, "cell's_moment_muB": 1.0, "highest_filled_and_lowest_empty_level_at_the_sampled_k_points_from_the_vacuum_eV": {"r²SCAN+rVV10": [-4.94, -3.84]}, "atoms_around_the_adatom_A": "Ag 0.00 0.00 0.00; N -0.91 -1.84 -1.20; N 1.45 1.51 -1.17; Si -1.78 1.31 -1.19; Si -0.50 -1.02 -2.65; N -1.17 0.57 -2.68; N 1.23 -0.85 -2.64; N -0.98 2.95 -0.98; Si 0.66 2.92 -1.43; Si 1.93 0.72 -2.61; N -3.40 1.52 -1.19; Si -1.77 -3.19 -1.43; N 3.18 -2.25 -1.18; Si 2.25 -2.25 -2.59"}}, "in_the_other_searches": {"rev-vdW-DF2": {"lowest site": {"nearest_neighbours_A": "1 N at 2.31, 1 N at 2.36, 1 N at 2.41, 1 Si at 2.67, 1 Si at 2.77, 1 Si at 2.81", "size_of_the_adatom's_moment_muB": 0.07}}, "PBEsol": {"lowest site": {"nearest_neighbours_A": "1 N at 2.26, 1 N at 2.31, 1 N at 2.35, 1 Si at 2.66, 1 Si at 2.75, 1 Si at 2.77", "size_of_the_adatom's_moment_muB": 0.07}, "saddle of the easiest hop": {"nearest_neighbours_A": "1 N at 2.29, 1 N at 2.38, 1 N at 2.53, 1 Si at 2.85, 1 Si at 2.96", "size_of_the_adatom's_moment_muB": 0.03}}}, "clean_surface": {"band_edges_on_a_Γ_centred_3x3_mesh_from_the_vacuum_eV": {"r²SCAN+rVV10": [-6.19, -3.34], "HSE06+D3(BJ)": [-6.75, -3.02]}, "the_same_at_the_k_points_of_the_adatom's_runs,_which_can_miss_the_edges": {"r²SCAN+rVV10": [-6.19, -3.35], "HSE06+D3(BJ)": [-6.75, -3.03]}}, "free_atom": {"moment_muB": {"r²SCAN+rVV10": 1.0, "rev-vdW-DF2": 1.0, "PBEsol": 1.0, "HSE06+D3(BJ)": 1.0}}, "notes_on_the_results": {"doubts": ["At the lowest site the atom lies within the top layers, with six or more of their atoms around it, so it is no ordinary adatom."]}, "run_times": ["r²SCAN+rVV10 relaxation of a clean slab (123 atoms): 97 s on 16 vCPUs (AMD EPYC).", "search for sites and paths on the learned potential PET-MAD-S v1.6.0 (124 atoms): 417 s on 16 vCPUs (Intel Xeon).", "r²SCAN+rVV10 single points that steer the search in the DFT code, 9 runs (124 atoms): 48 to 466 s each on 16 vCPUs (AMD EPYC, Intel Xeon, Intel Xeon 6975P-C).", "search for sites and paths on the learned potential PET-OMat-S v1.0.0, corrected to the DFT points so far, 24 runs (124 atoms): 278 to 13,653 s each on 16 vCPUs (AMD EPYC, Intel Xeon).", "r²SCAN+rVV10 points that settle a minimum, and its search for lower states, in the DFT code, 3 runs (124 atoms): 744 to 1,291 s each on 16 vCPUs (AMD EPYC, AMD EPYC 9755, Intel Xeon).", "r²SCAN+rVV10 points that settle a saddle, and its search for lower states, in the DFT code, 4 runs (124 atoms): 626 to 2,376 s each on 16 vCPUs (AMD EPYC, Intel Xeon).", "r²SCAN+rVV10 single point of a clean slab, with the search for lower states, in the DFT code (123 atoms): 93 s on 16 vCPUs (AMD EPYC).", "r²SCAN+rVV10 states of a free atom in the DFT code (1 atoms): 31 s on 8 vCPUs (AMD EPYC).", "r²SCAN+rVV10 single point of a clean slab, for its band edges, in the DFT code (123 atoms): 9 s on one H200.", "rev-vdW-DF2 relaxation of a clean slab, 2 runs (123 atoms): 43 to 146 s each on 16 vCPUs (AMD EPYC).", "rev-vdW-DF2 single point of a clean slab, with the search for lower states, in the DFT code (123 atoms): 86 s on 16 vCPUs (AMD EPYC).", "rev-vdW-DF2 states of a free atom in the DFT code (1 atoms): 23 s on 8 vCPUs (AMD EPYC).", "rev-vdW-DF2 points that settle a minimum, and its search for lower states, in the DFT code, 9 runs (124 atoms): 301 to 947 s each on 16 vCPUs (AMD EPYC, Intel Xeon).", "rev-vdW-DF2 single points that steer the search in the DFT code, 12 runs (124 atoms): 47 to 171 s each on 16 vCPUs (AMD EPYC, Intel Xeon, Intel Xeon 6975P-C).", "rev-vdW-DF2 points that settle a saddle, and its search for lower states, in the DFT code, 4 runs (124 atoms): 1,131 to 3,401 s each on 16 vCPUs (AMD EPYC, Intel Xeon).", "PBEsol relaxation of a clean slab, 2 runs (123 atoms): 29 to 96 s each on 16 vCPUs (AMD EPYC).", "PBEsol single point of a clean slab, with the search for lower states, in the DFT code (123 atoms): 79 s on 16 vCPUs (AMD EPYC).", "PBEsol states of a free atom in the DFT code (1 atoms): 12 s on 8 vCPUs (AMD EPYC).", "PBEsol points that settle a minimum, and its search for lower states, in the DFT code, 4 runs (124 atoms): 202 to 1,555 s each on 16 vCPUs (AMD EPYC, Intel Xeon).", "PBEsol single points that steer the search in the DFT code, 13 runs (124 atoms): 69 to 134 s each on 16 vCPUs (AMD EPYC, AMD EPYC 9755, Intel Xeon, Intel Xeon 6975P-C, Intel Xeon Platinum 8259CL).", "PBEsol points that settle a saddle, and its search for lower states, in the DFT code, 7 runs (124 atoms): 154 to 2,932 s each on 16 vCPUs (Intel Xeon).", "HSE06+D3(BJ) single point of a clean slab, with the search for lower states, in the DFT code (123 atoms): 34 s on one H100.", "HSE06+D3(BJ) states of a free atom in the DFT code (1 atoms): 24 s on 8 vCPUs (AMD EPYC).", "HSE06+D3(BJ) single point of a clean slab, for its band edges, in the DFT code (123 atoms): 9 s on one H100.", "HSE06+D3(BJ) single points, with the search for lower states, in the DFT code (124 atoms): 40 s on one H100."]}